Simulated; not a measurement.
{"formula": "GeO2", "space_group": "C2/c", "property": "spin–orbit splittings at the band edges", "method": {"name": "r²SCAN with spin–orbit coupling", "program": "dft", "known_error": "In our tests on 11 semiconductors with no atom heavier than tellurium, r²SCAN's split-off energies were typically 5% under the measured ones (in Carrier and Wei, arXiv:cond-mat/0403409), while its gaps are usually too narrow, and its spin splittings have had only one test against measurement (Sakano et al., arXiv:1205.3005)."}, "notes": ["The bands, and so the gap, were made self-consistent with spin–orbit coupling, with no atom moved.", "The crystal has an inversion, which with time reversal keeps every level twofold, so no band's spins are split.", "Coordinates of k are in the reciprocal axes of the conventional cell.", "The remaining notes are on the crystal's structure and ground state.", "The gap in r²SCAN is typically 20 to 30% too narrow, by our tests."], "structure": {"cell": {"a": 11.933, "b": 8.249, "c": 5.044, "beta": 112.31}, "sites": [["Ge", "8f", 0.1391, 0.1152, 0.8149], ["O", "4c", 0.25, 0.25, 0], ["O", "4e", 0, 0.7911, 0.25], ["O", "8f", 0.1525, 0.0711, 0.4895]], "relaxed_in": "r²SCAN", "starting_structure": "a calculated one from the Alexandria database"}, "values": {"r²SCAN_gap_without_the_coupling_eV": 4.33, "r²SCAN_gap_with_the_coupling_eV": 4.34, "valence_top_at": "zone-boundary point k = (0.5, 0.5, −0.5)", "conduction_bottom_at": "Γ", "valence_spin_splitting_meV": 0, "valence_spin_splitting_coefficient_α_eV_Å": 0, "conduction_spin_splitting_meV": 0, "conduction_spin_splitting_coefficient_α_eV_Å": 0}, "measured": ["Measured on GeO2 (rutile, P42/mnm): band gap 4.68 eV (10 K, optical absorption).", "Measured on GeO2 (rutile, P42/mnm): optical gap 5.35 eV (direct-allowed transition)."], "ground_state": {"method": "r²SCAN", "program": "dft", "energy_above_hull_meV_per_atom": 114, "magnetic_order": "none"}, "notes_on_the_results": {"notes": ["Without the coupling, neither edge is a threefold level that lies clear of the other bands, so no split-off energy is given.", "The remaining notes are on the crystal's structure and ground state.", "The crystal lies 114 meV per atom above another structure of this formula, one from the Materials Project in space group P4_2/mnm."]}, "run_times": {"this_property": ["r²SCAN+SOC single point with band energies (12 atoms, 36 k-points, with a search for the band edges over many further k-points): 16 s on 16 vCPUs (Intel Xeon)."]}}